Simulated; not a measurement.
{"formula": "LaSeF", "space_group": "P6_3/mmc", "property": "refractive index and optical absorption", "method": {"name": "r²SCAN+rVV10 by independent particles, moved to HSE06's gap, without excitons, local fields, phonons or spin–orbit coupling", "program": "dft", "known_error": "In our tests on 54 crystals with direct gaps over 1.2 eV, it missed the refractive index measured below the gap by 3% on average, while Abbe numbers were about a quarter too high, and absorption near the edge was often only half the measured."}, "notes": ["r²SCAN+rVV10 misplaces the f levels of La, so the transitions from or to them are unreliable.", "The onsets share the error of HSE06's gap. In our tests on 150 semiconductors to which it gave 1 to 4 eV, HSE06 missed the measured gap by 0.3 eV on average, and was up to about 1 eV too narrow in ionic ones.", "The remaining notes are on the crystal's structure and ground state.", "A crystal with this formula and space group has been made, but this one began from another, predicted structure, and needn't have the same arrangement of atoms.", "The gap in r²SCAN+rVV10 is typically 20 to 30% too narrow, by our tests."], "caution": "Some of these results are doubtful; see the notes after them.", "values": {"refractive_index_at_long_wavelengths": 2.2, "electronic_permittivity": 4.86, "refractive_index_at_589_nm": 2.33, "refractive_index_at_589_nm_by_polarisation": {"across c": 2.28, "along c": 2.42}, "birefringence_at_long_wavelengths": 0.123, "birefringence_at_589_nm": 0.139, "abbe_number": 12, "onset_of_direct_absorption_at_1_per_μm_eV": 3.46, "onset_above_band_gap_eV": 0.36, "onset_of_direct_absorption_at_10_per_μm_eV": 3.65, "direct_absorption_at_589_nm_per_μm": 0, "efficiency_of_an_ideal_solar_cell_0.5_μm_thick_by_direct_absorption_percent": 1.3}, "structure": {"cell": {"a": 4.324, "c": 18.565}, "sites": [["La", "2a", 0, 0, 0], ["La", "2c", "1/3", "2/3", 0.25], ["Se", "4f", "1/3", "2/3", 0.0878], ["F", "2b", 0, 0, 0.25], ["F", "2d", "1/3", "2/3", 0.75]], "relaxed_in": "r²SCAN+rVV10", "starting_structure": "a guess, made by putting other elements into another crystal's structure, and relaxing or resizing it with learned potentials"}, "ground_state": {"method": "r²SCAN+rVV10", "program": "dft", "energy_above_hull_meV_per_atom": 135, "magnetic_order": "none"}, "notes_on_the_results": {"notes": ["Every transition is moved up by 0.48 eV, which makes the least direct gap 3.46 eV, as in HSE06. The band gap in HSE06 is 3.10 eV, and without phonons nothing is absorbed between the two.", "The transition across r²SCAN+rVV10's least direct gap, at M, is allowed: its Kane energy 2|p|²/m is 1.35 eV, as a mean over polarisations (2.0 across c and 0.00 along c).", "Some polarisation reaches 1 per μm at 3.46 eV, and at 3.68 eV all of them do, a spread of 0.22 eV. By axis, it is first reached at 3.46 eV across c and 3.68 eV along c.", "Up to 10 eV, the mean ε₂, smoothed by 0.1 eV, has peaks of 5.2 at 4.0 eV, 5.9 at 5.7 eV and 6.2 at 8.1 eV.", "Sunlight (AM1.5G) offers 1.4 mA/cm² above the band gap of 3.10 eV, of which a film 500 nm thick on a mirror, with no reflection at its front, absorbs 0.5 by direct transitions. With only the radiative loss of a perfect absorber with that gap, a film's efficiency would be 1.3%. With so indirect a gap a real film also absorbs with a phonon's help, as silicon does, and could be far more efficient.", "Spin–orbit coupling, which is left out, narrows the least direct gap by 0.06 eV, and may move the onsets by as much.", "The remaining notes are on the crystal's structure and ground state.", "The crystal lies 135 meV per atom above another structure of this formula, one from the Materials Project in space group P6_3/mmc too but with its atoms arranged differently."]}, "run_times": {"this_property": ["HSE06 single point with band energies (12 atoms, 54 k-points, bands at 3 k-points): 57 s on 16 vCPUs (Intel Xeon).", "r²SCAN+rVV10 single point with independent-particle optics (12 atoms, 98 k-points, 171 bands, k·p interpolation between the k-points): 37 s on 4 vCPUs (AMD EPYC).", "r²SCAN+rVV10 single point with independent-particle optics (12 atoms, 98 k-points, 1 k-point for the optics, 73 empty bands): 34 s on 4 vCPUs (Intel Xeon).", "Together these used 20 vCPU-minutes."]}}